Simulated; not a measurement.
{"subject": "Diffusion of one Zr adatom on bare TiN(100)", "series": ["Adatoms on bare TiN(100), in which the adatom changes", "Zr adatoms on bare faces of compounds and semiconductors, in which the substrate changes"], "substrate": "The cell has Ti₃₆N₃₆ and one adatom, in 8.96 × 8.96 Å at 90°, and is 21.9 Å high. The slab was cut from the bulk crystal, with 4 atomic layers. The lowest 2 are held at the bulk's places. Its lattice constants are r²SCAN+rVV10's. The clean slab was relaxed in each semilocal method, also from one random shake, which found nothing lower by over 0.02 eV.", "method": {"r²SCAN+rVV10": "Plane-wave PAW in the DFT code, with a cutoff of 510 eV (the middle of a smooth one), 4 × 4 k-points shifted off Γ, Gaussian smearing of 0.15 eV extrapolated to zero, and a dipole correction. Spin is collinear, with a free moment. Each site and saddle is converged to 0.03 eV/Å on DFT's own forces, and each saddle's DFT curvature along its path is negative or nearly zero, unless a doubt says otherwise. Forces had an SCF tolerance of 1e-6 eV an atom, which is looser than the default. Each energy had the default, and the program's search for lower electronic states.", "rev-vdW-DF2": "Converged in the same way in the same cell, with a cutoff of 510 eV. r²SCAN+rVV10's points didn't give its barriers, so it had a search of its own, from those paths.", "RPBE": "Converged in the same way in the same cell, with a cutoff of 510 eV. Its points began at r²SCAN+rVV10's, and it had no search of its own for other sites or paths.", "search": "The learned potential PET-MAD-S v1.6.0, corrected to this case's 12 r²SCAN+rVV10 points, proposed the structures. From 6 unlike places it found 2 sites and traced 2 paths between sites. Exchange with the surface's atoms isn't covered. Every energy here is DFT's, but which sites a saddle joins, and the stability of each point in other directions, rest on that corrected potential.", "left_out": "The energies have no zero-point or thermal part, and no spin–orbit coupling. The cell is neutral, and the surface has no defects but those named."}, "known_errors": ["Against 87 measured barriers on flat faces, mostly of metals, r²SCAN+rVV10's median error is 26% (0.08 eV), more often too high than too low, which misses our mark of 20%. Between cases that share an adatom or a substrate and differ by over 0.1 eV, it has the right order in 169 of 186 pairs, with a mean error of 47% of the mean difference. The measurements have errors too, and those of different laboratories sometimes differ severalfold. Only 9 of them aren't on metals (Ge(001), Si(001), TiO2(110), graphene), and there the median error is 31% (0.09 eV), or 26% in PBEsol.", "Against 26 measured adsorption energies of metal atoms, nearly all on metals, r²SCAN+rVV10's median error is 26% (0.53 eV; always guessing the measured median gives 15%), and it binds too strongly in 21. That misses our mark of 10%.", "A harder search from other starts, begun on another potential, was made for 19 random cases of this sort (4 slower ones, on the less symmetric faces above all, had not ended, and may do worse). It changed 1 of 18 barriers by over 0.03 eV (+0.12 eV), and 3 more had a value in only one of the searches. Rearranged structures are only met by chance, and it met one over 0.1 eV below the usual search's lowest in 4 of those cases. In one its lowest site was 0.1 eV (3%) lower.", "Thicker or wider slabs of this sort weren't tried with an adatom."], "meanings": "An adsorption energy is from the clean slab and the free atom, and is negative where the atom binds. A barrier for hopping is the highest saddle on the lowest route that was found from the adatom's lowest site to a copy of it, less that site's energy. A structure counts as rearranged, and not as a site, if an atom of the slab has left its place, or if the adatom lies over 2 Å below where it would touch the slab from above (by covalent radii).", "doubts": ["Some of these results are doubtful; see the notes after them."], "energies_eV": {"barrier for hopping, in the easiest direction": {"r²SCAN+rVV10": 0.273, "rev-vdW-DF2": 0.179, "RPBE": 0.187}, "adsorption energy": {"r²SCAN+rVV10": -3.481, "rev-vdW-DF2": -3.974, "RPBE": -3.026}}, "agreement_between_methods": ["The barrier for hopping spans 0.094 eV among these 3 methods, or 44% of their mean size.", "The adsorption energy spans 0.948 eV among these 3 methods, or 27% of their mean size.", "They agree on the sign of each energy that more than one of them gives."], "rates_per_second": {"about": "At 25, 100, 250 and 400 °C, for crossing one copy of that saddle from the site that its barrier counts from, by transition-state theory with no tunnelling or recrossing. Every method takes r²SCAN+rVV10's prefactors, which treat the adatom alone, on a held slab, as a quantum harmonic oscillator. The prefactors haven't been checked against measurements, and an error of 0.1 eV in a barrier changes a rate 49-fold at 25 °C and 5.6-fold at 400 °C.", "hopping, in the easiest direction": {"prefactor": "1.5e12, 1.5e12, 1.5e12, 1.5e12 (from vibrations of 2.3, 2.3 and 6.7 THz at the site, and 3.6 and 6.8 THz across the saddle)", "r²SCAN+rVV10": "3.6e7, 3.1e8, 3.5e9, 1.3e10", "rev-vdW-DF2": "1.4e9, 5.7e9, 2.8e10, 6.8e10", "RPBE": "1.0e9, 4.4e9, 2.3e10, 5.9e10", "fastest_over_slowest": "39, 19, 8, 5.1"}}, "routes_in_r²SCAN+rVV10": {"barrier for hopping, in the easiest direction": "Routes of this height span the whole plane. On the corrected potential one of them has 2 moves, of 1.5 and 1.5 Å, and advances by (0.0, -3.0) Å."}, "sites_and_saddles_in_r²SCAN+rVV10": {"lowest site": {"nearest_neighbours_A": "1 N at 2.02, 4 Ti at 3.02", "height_over_the_clean_slab's_outermost_atom_A": 2.0, "most_displaced_atom_of_the_slab": "Ti, by 0.11 Å", "adatom's_Bader_charge_e": 0.41, "adatom's_Hirshfeld_moment_muB": 0.91, "cell's_moment_muB": 1.62, "change_in_the_work_function_eV": -0.07, "atoms_around_the_adatom_A": "Zr 0.00 0.00 0.00; N 0.00 0.00 -2.02; Ti 1.54 1.54 -2.09; Ti 1.54 -1.54 -2.09; Ti -1.54 1.54 -2.09; Ti -1.54 -1.54 -2.09; N 3.01 0.00 -2.03; N 0.00 3.01 -2.03; N 0.00 -3.02 -2.03; N -3.02 0.00 -2.03; Ti 0.00 0.00 -4.05"}, "saddle of the hop": {"energy_over_the_lowest_site_eV": 0.273, "nearest_neighbours_A": "1 N at 2.04, 2 Ti at 2.67", "height_over_the_clean_slab's_outermost_atom_A": 1.89, "most_displaced_atom_of_the_slab": "Ti, by 0.15 Å", "adatom's_Bader_charge_e": 0.58, "adatom's_Hirshfeld_moment_muB": 0.36, "cell's_moment_muB": 0.31, "change_in_the_work_function_eV": 0.04, "adatom's_rough_share_of_the_motion_along_the_path": 0.87, "atoms_around_the_adatom_A": "Zr 0.00 0.00 0.00; N 0.88 0.00 -1.84; Ti -0.62 1.63 -2.01; Ti -0.62 -1.63 -2.01; N -2.02 0.00 -1.81; Ti 2.46 1.53 -2.00; Ti 2.46 -1.53 -2.00; N 0.93 3.02 -1.93; N 0.93 -3.02 -1.93; Ti 0.91 0.00 -3.94; N -2.09 3.02 -1.90; N -2.09 -3.02 -1.90"}, "other site 1": {"energy_over_the_lowest_site_eV": 0.129, "nearest_neighbours_A": "2 N at 2.17, 2 Ti at 2.56", "height_over_the_clean_slab's_outermost_atom_A": 1.78, "most_displaced_atom_of_the_slab": "Ti, by 0.19 Å", "adatom's_Bader_charge_e": 0.75, "adatom's_Hirshfeld_moment_muB": 0.0, "change_in_the_work_function_eV": -0.09, "atoms_around_the_adatom_A": "Zr 0.00 0.00 0.00; N -1.41 0.00 -1.65; N 1.41 0.00 -1.65; Ti 0.00 1.68 -1.93; Ti 0.00 -1.68 -1.93; N 1.52 3.03 -1.81; N -1.52 3.03 -1.81; N 1.52 -3.03 -1.81; N -1.52 -3.03 -1.81; Ti 3.02 1.51 -1.91; Ti 3.02 -1.51 -1.91; Ti -3.02 1.51 -1.91; Ti -3.02 -1.51 -1.91; Ti 1.47 0.00 -3.84; Ti -1.47 0.00 -3.84"}}, "in_the_other_searches": {"rev-vdW-DF2": {"lowest site": {"nearest_neighbours_A": "2 N at 2.16, 2 Ti at 2.57", "size_of_the_adatom's_moment_muB": 0.0}, "saddle of the easiest hop": {"nearest_neighbours_A": "1 N at 2.03, 2 Ti at 2.69", "size_of_the_adatom's_moment_muB": 0.0}}}, "clean_surface": {"work_function_eV": {"r²SCAN+rVV10": 2.79, "rev-vdW-DF2": 3.18, "RPBE": 2.71}, "top_layer's_d_band_centre_from_the_Fermi_level_eV": {"r²SCAN+rVV10": {"Ti": 0.83}}}, "free_atom": {"moment_muB": {"r²SCAN+rVV10": 4.0, "rev-vdW-DF2": 2.0, "RPBE": 2.0}, "note": "Each is that method's lowest state, while the real atom has 2 unpaired electrons (by ASE's table)."}, "notes_on_the_results": {"doubts": ["For the lowest site, saddle of the hop and other site 1, the program warned in r²SCAN+rVV10 that some electron density remains in the middle of the vacuum.", "For the clean slab, the program warned in r²SCAN+rVV10 that it couldn't rule out a lower magnetic state.", "For the lowest site and saddle of the hop, the program warned in rev-vdW-DF2 that some electron density remains in the middle of the vacuum.", "For the lowest site, saddle of the hop and other site 1, the program warned in RPBE that some electron density remains in the middle of the vacuum."]}, "run_times": ["r²SCAN+rVV10 relaxation of a clean slab (72 atoms): 568 s on 16 vCPUs (AMD EPYC).", "search for sites and paths on the learned potential PET-MAD-S v1.6.0 (73 atoms): 69 s on 8 vCPUs (AMD EPYC).", "r²SCAN+rVV10 single points that steer the search in the DFT code, 3 runs (73 atoms): 110 to 717 s each on 16 vCPUs (AMD EPYC, Intel Xeon 6975P-C).", "search for sites and paths on the learned potential PET-MAD-S v1.6.0, corrected to the DFT points so far, 3 runs (73 atoms): 126 to 268 s each on 8 vCPUs (AMD EPYC, Intel Xeon).", "r²SCAN+rVV10 points that settle a minimum, and its search for lower states, in the DFT code, 2 runs (73 atoms): 867 to 1,316 s each on 16 vCPUs (AMD EPYC 9755, Intel Xeon 6975P-C).", "r²SCAN+rVV10 points that settle a saddle, and its search for lower states, in the DFT code (73 atoms): 1,273 s on 16 vCPUs (AMD EPYC).", "r²SCAN+rVV10 single point of a clean slab, with the search for lower states, in the DFT code (72 atoms): 603 s on 16 vCPUs (AMD EPYC).", "r²SCAN+rVV10 states of a free atom in the DFT code (1 atoms): 112 s on 8 vCPUs (AMD EPYC).", "r²SCAN+rVV10 single points for the adatom's vibrations in the DFT code, 2 runs (73 atoms): 884 to 1,260 s each on 16 vCPUs (AMD EPYC, AMD EPYC 9755).", "rev-vdW-DF2 relaxation of a clean slab, 2 runs (72 atoms): 22 to 269 s each on 16 vCPUs (AMD EPYC).", "rev-vdW-DF2 single point of a clean slab, with the search for lower states, in the DFT code (72 atoms): 230 s on 16 vCPUs (AMD EPYC).", "rev-vdW-DF2 states of a free atom in the DFT code (1 atoms): 83 s on 8 vCPUs (AMD EPYC).", "rev-vdW-DF2 points that settle a minimum, and its search for lower states, in the DFT code, 2 runs (73 atoms): 437 to 710 s each on 16 vCPUs (Intel Xeon, Intel Xeon 6975P-C).", "rev-vdW-DF2 points that settle a saddle, and its search for lower states, in the DFT code (73 atoms): 1,319 s on 16 vCPUs (Intel Xeon).", "RPBE relaxation of a clean slab, 2 runs (72 atoms): 26 to 219 s each on 16 vCPUs (AMD EPYC).", "RPBE single point of a clean slab, with the search for lower states, in the DFT code (72 atoms): 207 s on 16 vCPUs (AMD EPYC).", "RPBE states of a free atom in the DFT code (1 atoms): 33 s on 8 vCPUs (AMD EPYC).", "RPBE points that settle a minimum, and its search for lower states, in the DFT code, 2 runs (73 atoms): 264 to 408 s each on 16 vCPUs (AMD EPYC, Intel Xeon).", "RPBE points that settle a saddle, and its search for lower states, in the DFT code (73 atoms): 1,102 s on 16 vCPUs (Intel Xeon)."]}